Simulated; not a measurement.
{"formula": "AgNb(AsO4)2", "space_group": "P-3m1", "property": "relaxed structure and formation energy", "method": {"name": "r²SCAN", "program": "dft", "known_error": "On oxides and halides in our tests, it missed measured formation enthalpies by 0.07 eV per atom and volumes by 1% on average. Its competing phases and elements may have used any of our builds. Put on one zero, their energies agreed within 0.13 meV per atom in nine of ten, but about one magnetic run in fifty ended in another state."}, "notes": ["A learned potential took the relaxation's first steps, and DFT finished it. No distortion of lower symmetry was looked for, except any that an order of spins or orbitals brings, so the crystal may be unstable against one.", "The hull is built from a list of measured and predicted phases of these elements, in the same method. Most of those were relaxed by a learned potential and then loosely by DFT, which in a few left the potential's cell as it was.", "In our tests the cohesive energies of 22 transition metals missed by 0.4 eV per atom on average, and a compound carries its elements' errors in proportion.", "A label such as O1 counts that element's sites, in the structure's order.", "The formation energy is relative to fcc Ag, bcc Nb, black As (not its usual form) and O₂ molecules.", "Our list of phases has no other structure of this formula, so none was compared.", "r²SCAN puts Cu's and Ag's filled d levels too high, so such a compound's gap is typically 0.8 to 1.5 eV too narrow, and can close."], "values": {"formation_energy_eV_per_atom": -1.569, "energy_above_hull_meV_per_atom": 74, "cohesive_energy_eV_per_atom": 4.72, "band_gap_eV": 2.75, "gap_is_direct": false, "least_direct_gap_eV": 2.85, "density_g_per_cm3": 4.76, "volume_Å3_per_atom": 13.91, "magnetic_order": "none", "dimensions_of_bonding": 3, "is_polar": false, "nearest_neighbours_Å": {"As–O": 1.63, "Nb–O": 1.96, "Ag–O": 2.64}, "neighbours": {"Ag": "12 O (6 at 2.64 and 6 at 3.13 Å) [distorted AgO₁₂ icosahedron]", "Nb": "6 O at 1.96 Å [NbO₆ octahedron]", "As": "4 O (1 at 1.63 and 3 at 1.70 Å) [AsO₄ tetrahedron, angles 104 to 114°]", "O1": "1 As at 1.63 Å and 3 Ag at 3.13 Å", "O2": "1 As at 1.70 Å, 1 Nb at 1.96 Å (As–O–Nb 168°) and 1 Ag at 2.64 Å"}, "shortest_distances_of_other_pairs_Å": {"Ag–Nb": 3.29, "Ag–As": 3.43}, "lowest_mixture_of_other_formulas": [{"formula": "NbO(AsO4)", "space_group": "P4/n", "share_of_atoms": 0.583, "formation_energy_eV_per_atom": -2.112, "structure_is_from": "OQMD"}, {"formula": "AgAsO3", "space_group": "R-3", "share_of_atoms": 0.417, "formation_energy_eV_per_atom": -0.987, "structure_is_from": "the Materials Project"}], "energy_above_that_mixture_meV_per_atom": 74}, "structure": {"cell": {"a": 5.413, "c": 6.581}, "sites": [["Ag", "1a", 0, 0, 0], ["Nb", "1b", 0, 0, 0.5], ["As", "2d", "1/3", "2/3", 0.2162], ["O", "2d", "1/3", "2/3", 0.9692], ["O", "6i", 0.1675, 0.8325, 0.3223]], "relaxed_in": "r²SCAN", "before_relaxation": {"source": "a calculated one from the Alexandria database", "space_group": "P-3m1", "cell": {"a": 5.512, "c": 6.842}, "sites": [["Ag", "1a", 0, 0, 0], ["Nb", "1b", 0, 0, 0.5], ["As", "2d", "1/3", "2/3", 0.2247], ["O", "2d", "1/3", "2/3", 0.9822], ["O", "6i", 0.167, 0.833, 0.3265]]}}, "notes_on_the_results": {"notes": ["Through its 12 O, Ag shares faces with 2 Nb, and edges with 6 Ag and 6 As. Through its 6 O, Nb shares faces with 2 Ag, and corners with 6 As. Through its 4 O, As shares edges with 3 Ag, and corners with 3 Nb.", "No moments survive from a start with parallel spins.", "The band gap is indirect, from L to A. The least direct gap lies at Γ."]}, "run_times": {"relaxation_and_ground_state": ["The learned potential PET-MAD, first guess at the structure, which DFT may not use (12 atoms): 12 s on 4 vCPUs (AMD EPYC).", "r²SCAN single point, 2 runs (12 atoms): 11 s (72 k-points, spin-polarised) and 12 s (288 k-points) on 4 vCPUs (AMD EPYC).", "r²SCAN relaxation (12 atoms, 72 k-points, 6 steps): 16 s on 4 vCPUs (AMD EPYC).", "r²SCAN single point with band energies, 2 runs (12 atoms, 72 k-points): 11 s (bands at 40 k-points) and 15 s (bands at 78 k-points) on 4 vCPUs (AMD EPYC).", "Together these used 5.1 vCPU-minutes."]}}